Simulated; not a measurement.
{"formula": "Ag3Sn2Ge3P6", "space_group": "I-43m", "property": "surface energy and band edges", "of": {"face": "(2 1 1)", "terminations": ["Ge2P2, with 2 Ag at 0.28 Å beneath it as cut", "Ag, with 2 Sn at 0.11 Å beneath it as cut"]}, "method": {"name": "r²SCAN on a slab, with HSE06 for the band edges that are marked so", "program": "dft", "known_error": "In our tests on ten faces, ionisation energies were on average 0.4 eV off in HSE06 and 0.8 in r²SCAN, and up to 1.1 and 1.7 too low (MgO), and seven faces' affinities 0.3 and 0.4 eV off on average, and up to 0.9 and 1.2; the surface energy is untested."}, "notes": ["The band edges given are the crystal's own.", "Broken Ge–P bonds may be left dangling, and a face that rebonds can have a far lower energy and other band edges.", "The surface stress is rough: in our test on one face of a metal, it went from 0.8 to 1.9 N/m with the mesh and the thickness.", "The cut breaks 5.1 Ag–Sn (3.08 Å), 2.9 Ag–P (2.60 Å), 2.9 Ge–P (2.34 Å) and 2.2 Sn–P (2.62 Å) bonds per nm², besides 2.9 Ag–Ag (2.89 Å) contacts, for the two new faces together.", "The slab's two sides differ, so its energy and stress are their means, and any pair of numbers is in the order of the terminations.", "The slab is bare and stoichiometric. A learned potential (PET-OMat) chose its cut and starting positions, from which r²SCAN relaxed it, with its middle held. A reconstruction may have been missed.", "The values leave out spin–orbit coupling."], "caution": "Some of these results are doubtful; see the notes after them.", "values": {"mean_surface_energy_J_per_m2": 0.78, "ionisation_energy_eV": [4.92, 5.05], "electron_affinity_eV": [4.59, 4.72], "ionisation_energy_hse06_eV": [4.9, 5.14], "electron_affinity_hse06_eV": [4.4, 4.64], "work_function_eV": [4.98, 5.11], "mean_tensile_surface_stress_averaged_over_directions_N_per_m": 1.1, "outer_atoms_move_out_from_slab_middle_A": [{"P": -0.06, "Ge": 0.15}, {"Ag": -0.55}]}, "structure": {"cell": {"a": 10.541}, "sites": [["Ag", "12e", 0.1941, 0, 0], ["Sn", "8c", 0.2064, 0.2064, 0.2064], ["Ge", "12d", 0.25, 0.5, 0], ["P", "24g", 0.1253, 0.1253, 0.6341]], "relaxed_in": "r²SCAN", "starting_structure": "a measured one from the Crystallography Open Database", "slab": {"atoms": 140, "thickness_A": 21.5, "surface_cell": {"a": 9.13, "b": 14.91, "gamma": 90.0}}}, "ground_state": {"method": "r²SCAN", "program": "dft", "energy_above_hull_meV_per_atom": 0, "magnetic_order": "none"}, "notes_on_the_results": {"notes": ["Relaxing forms new P–P bonds of 2.25 Å.", "The slab has no gap, because its faces have states of their own or charge passes between them. Moments or a larger reconstruction could open a gap and lower the energy.", "HSE06 was run on a mesh that is coarse for a slab with no gap, so its band edges are less sure.", "The surface stress isn't converged with thickness: a thinner slab gives 0.9 N/m.", "Another cut of this face gives 0.79 J/m², as the mean of its two sides.", "The remaining notes are on the crystal's structure and ground state.", "The ground state's band edges weren't searched for again with spin–orbit coupling, so its gap with that may be too wide.", "In r²SCAN, a gap as narrow as this crystal's is often half the real one, or less."]}, "run_times": {"this_property": ["The learned potential PET-OMat, first guess at the structure, which DFT may not use (28 atoms): 7 s on 4 vCPUs (AMD EPYC).", "The learned potential PET-OMat, screening and relaxations of candidate slabs, 4 runs: from 98 s (at most 128 atoms, 1 face) to 5.5 min (at most 128 atoms, 6 faces) on 16 vCPUs (AMD EPYC), summing to 13 min.", "r²SCAN single point, 29 runs: from 21 s (56 atoms, 4 k-points, cell with vacuum) to 13 min (168 atoms, 18 k-points, cell with vacuum) on 16 vCPUs, summing to 98 min.", "r²SCAN single point, 6 runs (28 atoms): from 48 s (64 k-points) to 9.2 min (384 k-points) on 4 vCPUs, summing to 25 min.", "r²SCAN relaxation in a fixed cell, 14 runs (cell with vacuum): from 60 s (56 atoms, 9 k-points, 7 steps) to 11 min (140 atoms, 12 k-points, 9 steps) on 16 vCPUs, summing to 48 min.", "HSE06 single point with band energies (28 atoms, 3×3×3 k-mesh, bands at 4 k-points): 56 s on 32 vCPUs (AMD EPYC).", "r²SCAN single point with band energies, 2 runs (28 atoms, bands at 1 k-point): 12 s (3×3×3 k-mesh) and 13 s (32 k-points) on 4 vCPUs (AMD EPYC).", "r²SCAN single point with band energies (84 atoms, 16 k-points, bands at 14 k-points, cell with vacuum): 3.5 min on 16 vCPUs (AMD EPYC).", "HSE06 single point, 5 runs (cell with vacuum): from 2.6 min (56 atoms, 4 k-points) to 14 min (84 atoms, 6 k-points) on 16 vCPUs (AMD EPYC), summing to 38 min.", "Together these used 56 vCPU-hours.", "These runs were for 7 cuts of its faces together."]}}